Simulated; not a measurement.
{"formula": "GeTe", "space_group": "Fm-3m", "property": "Raman spectrum", "method": {"name": "harmonic modes at Γ, from force constants by displacements in r²SCAN+rVV10", "program": "The DFT code, with our own scripts for the modes and their symmetries", "known_error": "In our tests on 40 insulators, half of 110 measured Raman lines were met within 1.4%, and nine in ten within 7%; none of those crystals had an imaginary mode at Γ."}, "notes": ["The values leave out spin–orbit coupling.", "The remaining notes are on the crystal's structure and ground state.", "A real form can lie above another if it is made at high pressure or temperature. DFT can also misrank two forms, as r²SCAN puts rutile above anatase, and hcp Co above bcc.", "With spin–orbit coupling a gap in r²SCAN+rVV10 is usually too narrow, so it needn't be nearer the real one than the gap without."], "caution": "Some of these results are doubtful; see the notes after them.", "structure": {"cell": {"a": 5.945}, "sites": [["Ge", "4a", 0, 0, 0], ["Te", "4b", 0.5, 0.5, 0.5]], "relaxed_in": "r²SCAN+rVV10", "starting_structure": "a calculated one from the Materials Project"}, "values": {"lines_allowed_by_symmetry": 0, "strongest_line_cm-1": null, "strongest_line_percent_of_area": null, "strongest_line_efficiency_1e-9_per_cm_per_sr": null, "total_efficiency_1e-9_per_cm_per_sr": null, "lines": [], "optical_modes_by_where_symmetry_allows_them": {"infrared": "T1u"}}, "ground_state": {"method": "r²SCAN+rVV10", "program": "dft", "energy_above_hull_meV_per_atom": 49, "magnetic_order": "none"}, "notes_on_the_results": {"notes": ["There is no first-order Raman line. Weaker scattering by pairs of phonons isn't calculated.", "No strongest line or area counts as a value, since the structure is unstable as calculated.", "An imaginary frequency means that in r²SCAN+rVV10 the crystal would distort along that vibration. Moving the atoms along the vibration at 117i cm⁻¹ would lower the space group to I4mm, R3m or Imm2, or further, depending on how its components are combined.", "An imaginary mode, T1u at 117i cm⁻¹, isn't Raman-active, and so isn't among the lines.", "Its harmonic spectrum, by frozen waves, isn't settled, since in the runs for the forces the crystal didn't keep the energy or the gap with which it relaxed. So its stability isn't known, and the same may have spoilt the numbers here.", "The remaining notes are on the crystal's structure and ground state.", "The crystal lies 49 meV per atom above another structure of this formula, one from Alexandria in space group R-3m, whose strongest bonds, judged by their lengths, form layers.", "In r²SCAN+rVV10, a gap as narrow as this crystal's is often half the real one, or less."]}, "run_times": {"this_property": ["r²SCAN+rVV10 finite-difference Γ-point phonons with their ground state (2 atoms, 9×9×9 k-mesh): 7 s on 4 vCPUs (AMD EPYC)."]}}